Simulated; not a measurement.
{"formula": "Ti6CuAl", "space_group": "P-6m2", "property": "Bader charges", "method": {"name": "r²SCAN, with Bader's analysis of the density", "program": "our DFT code", "known_error": "In our tests on over 100 crystals, our DFT code's and VASP's mean charges of an element differed by 0.01 e in the median, and by about 0.3 e at most, in perchlorates, where our DFT code's match a calculation with all the electrons."}, "notes": ["Sites are numbered by element in the order of the structure's list, and are given only where an element's atoms differ by 0.05 e or more.", "A Bader charge is not an oxidation state: in a salt it's usually smaller, and in an alloy it also counts how the atoms share the space.", "Our own script averages the atoms' charges, and gives any maximum of the density on a bond between two like atoms of a non-metal or metalloid to those atoms.", "Electrons between the atoms, as in an electride, count as an atom's unless the density has a maximum there.", "The remaining notes are on the crystal's structure and ground state.", "r²SCAN can give a metal moments that are too large, or that the real one lacks, and can choose the wrong order."], "caution": "The crystal's structure or ground state is in some doubt; see the notes after the results.", "values": {"mean_charges_e": {"Ti": 0.52, "Cu": -1.67, "Al": -1.45}, "charges_of_unlike_sites_e": {"Ti1": 0.54, "Ti2": 0.5}, "mean_basin_volumes_Å3": {"Ti": 14.5, "Cu": 20.8, "Al": 21.9}}, "structure": {"cell": {"a": 5.684, "c": 4.628}, "sites": [["Ti", "3j", 0.4948, 0.5052, 0], ["Ti", "3k", 0.8377, 0.1623, 0.5], ["Cu", "1a", 0, 0, 0], ["Al", "1d", "1/3", "2/3", 0.5]], "relaxed_in": "r²SCAN", "starting_structure": "a calculated one from the Alexandria database"}, "ground_state": {"method": "r²SCAN", "program": "our DFT code", "energy_above_hull_meV_per_atom": 66, "magnetic_order": "antiferromagnetic"}, "notes_on_the_results": {"notes": ["The remaining notes are on the crystal's structure and ground state.", "In its magnetic order, a distortion shifts atoms by up to 0.01 Å, which is averaged out in the structure that is given."]}, "run_times": {"this_property": ["Our DFT code, r²SCAN single point with Bader charges (16 atoms, 550 k-points, spin-polarised): 5.3 min on 16 vCPUs (AMD EPYC)."]}}